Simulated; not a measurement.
{"formula": "YRh2IrGa4", "space_group": "R-3m", "property": "Bader charges", "method": {"name": "r²SCAN, with Bader's analysis of the density", "program": "our DFT code", "known_error": "In our tests on over 100 crystals, our DFT code's and VASP's mean charges of an element differed by 0.01 e in the median, and by about 0.3 e at most, in perchlorates, where our DFT code's match a calculation with all the electrons."}, "notes": ["Sites are numbered by element in the order of the structure's list, and are given only where an element's atoms differ by 0.05 e or more.", "A Bader charge is not an oxidation state: in a salt it's usually smaller, and in an alloy it also counts how the atoms share the space.", "Our own script averages the atoms' charges, and gives any maximum of the density on a bond between two like atoms of a non-metal or metalloid to those atoms.", "Electrons between the atoms, as in an electride, count as an atom's unless the density has a maximum there.", "The values leave out spin–orbit coupling."], "structure": {"cell": {"a": 4.192, "c": 25.815}, "sites": [["Y", "3a", 0, 0, 0], ["Rh", "6c", 0, 0, 0.2357], ["Ir", "3b", 0, 0, 0.5], ["Ga", "6c", 0, 0, 0.1313], ["Ga", "6c", 0, 0, 0.3999]], "relaxed_in": "r²SCAN", "starting_structure": "a calculated one from the Alexandria database"}, "values": {"mean_charges_e": {"Y": 1.68, "Rh": -0.87, "Ir": -1.02, "Ga": 0.27}, "charges_of_unlike_sites_e": {"Ga1": 0.67, "Ga2": -0.13}, "mean_basin_volumes_Å3": {"Y": 16.3, "Rh": 19.4, "Ir": 18.2, "Ga": 14.4}}, "ground_state": {"method": "r²SCAN", "program": "our DFT code", "energy_above_hull_meV_per_atom": 107, "magnetic_order": "none"}, "run_times": {"this_property": ["Our DFT code, r²SCAN single point with Bader charges (8 atoms, 722 k-points): 23 s on 4 vCPUs (AMD EPYC)."]}}